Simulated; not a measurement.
{"formula": "La5IrAg2", "space_group": "Pbam", "property": "relaxed structure and formation energy", "method": {"name": "r²SCAN", "program": "dft", "known_error": "On alloys and other crystals with few anions or none in our tests, it missed measured formation enthalpies by 0.05 eV per atom and volumes by 1.5% on average. Its competing phases and elements may have used any of our builds. Put on one zero, their energies agreed within 0.13 meV per atom in nine of ten, but about one magnetic run in fifty ended in another state."}, "notes": ["The values with spin–orbit coupling rest on a further run, with no atom moved. All the others leave it out.", "The hull is built from a list of measured and predicted phases of these elements, in the same method. Most of those were relaxed by a learned potential and then loosely by DFT, which in a few left the potential's cell as it was.", "In our tests the cohesive energies of 22 transition metals missed by 0.4 eV per atom on average, and a compound carries its elements' errors in proportion.", "The states at the Fermi level are averaged over about 0.1 eV.", "A label such as La1 counts that element's sites, in the structure's order.", "The formation energy is relative to double hcp La, fcc Ir and fcc Ag."], "values": {"formation_energy_eV_per_atom": -0.393, "energy_above_hull_meV_per_atom": 26, "cohesive_energy_eV_per_atom": 4.46, "band_gap_eV": 0.0, "states_at_fermi_level_per_eV_per_atom": 1.05, "unenhanced_sommerfeld_coefficient_mJ_per_K2_per_mol_of_atoms": 2.47, "density_g_per_cm3": 7.56, "volume_Å3_per_atom": 30.27, "magnetic_order": "none", "formation_energy_with_spin_orbit_eV_per_atom": -0.388, "band_gap_with_spin_orbit_eV": 0.0, "states_at_fermi_level_with_spin_orbit_per_eV_per_atom": 1.03, "dimensions_of_bonding": 3, "is_polar": false, "nearest_neighbours_Å": {"La–Ir": 2.71, "La–Ag": 3.2}, "neighbours": {"La1": "4 Ag at 3.20 Å and 8 La (4 at 3.69, 2 at 3.75 and 2 at 3.84 Å)", "La2": "1 Ir at 2.71 Å, 4 Ag (2 at 3.36 and 2 at 3.47 Å) and 6 La at 3.75 to 3.95 Å", "La3": "2 Ir at 3.01 Å, 3 Ag (1 at 3.25, 1 at 3.37 and 1 at 3.55 Å) and 7 La at 3.55 to 3.95 Å", "Ir": "6 La (2 at 2.71 and 4 at 3.01 Å) [octahedron, uneven bonds, angles 72 to 108°]", "Ag": "9 La at 3.20 to 3.55 Å"}, "lowest_mixture_of_other_formulas": [{"formula": "LaAg", "space_group": "Pnma", "share_of_atoms": 0.5, "formation_energy_eV_per_atom": -0.268, "structure_is_by_analogy": true}, {"formula": "La3Ir", "space_group": "Pnma", "share_of_atoms": 0.5, "formation_energy_eV_per_atom": -0.535, "structure_is_from": "the Materials Project"}], "energy_above_that_mixture_meV_per_atom": 9}, "structure": {"cell": {"a": 8.209, "b": 12.103, "c": 4.875}, "sites": [["La", "2a", 0, 0, 0], ["La", "4g", 0.1499, 0.3005, 0], ["La", "4h", 0.1829, 0.578, 0.5], ["Ir", "2c", 0, 0.5, 0], ["Ag", "4h", 0.0733, 0.8362, 0.5]], "relaxed_in": "r²SCAN", "before_relaxation": {"source": "a calculated one from the Alexandria database", "space_group": "Pbam", "cell": {"a": 8.118, "b": 12.193, "c": 4.9}, "sites": [["La", "2a", 0, 0, 0], ["La", "4g", 0.1472, 0.2977, 0], ["La", "4h", 0.1855, 0.5743, 0.5], ["Ir", "2c", 0, 0.5, 0], ["Ag", "4h", 0.078, 0.8341, 0.5]]}}, "notes_on_the_results": {"notes": ["DFT reaches this structure both by itself and after a learned potential has taken the relaxation's first steps. No distortion of lower symmetry was looked for, except any that an order of spins or orbitals brings, so the crystal may be unstable against one.", "The crystal lies 26 meV per atom above another structure of this formula, one built by analogy with a form of La₅IrSb₂, in space group Pnma. That structure has a formation energy of −0.418 eV per atom and 30.1 Å³ per atom, and is listed with 32 atoms in its primitive cell. On its own mesh of k-points, that structure's gap is zero in r²SCAN.", "No lower state came from starting with parallel or opposed spins."]}, "run_times": {"relaxation_and_ground_state": ["The learned potential PET-MAD, first guess at the structure, which DFT may not use (16 atoms): 16 s on 4 vCPUs (AMD EPYC).", "r²SCAN single point, 3 runs (16 atoms): from 28 s (60 k-points, light settings) to 96 s (30 k-points, spin-polarised) on 4 vCPUs (Intel Xeon), summing to 3.3 min.", "r²SCAN single point, 11 runs (16 atoms): from 12 s to 39 s (both of those: 60 k-points, spin-polarised, light settings) on 16 vCPUs, summing to 4.8 min.", "r²SCAN relaxation, 4 runs (16 atoms): from 20 s (36 k-points, 3 steps) to 1.9 min (72 k-points, spin-polarised, 8 steps) on 16 vCPUs, summing to 4.5 min.", "r²SCAN single point with band energies (16 atoms, 96 k-points, bands at 108 k-points): 56 s on 16 vCPUs (Intel Xeon).", "r²SCAN single point with density of states (16 atoms, 54 k-points, 432-point k-mesh for the density of states): 30 s on 16 vCPUs (Intel Xeon).", "r²SCAN+SOC single point with density of states (16 atoms, 54 k-points, 432-point k-mesh for the density of states): 2.1 min on 16 vCPUs (Intel Xeon).", "Together these used 3.7 vCPU-hours."]}}